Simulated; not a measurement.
{"formula": "(H3O)Al(H5O2)F5·2H2O", "space_group": "Pc", "property": "surface energy and band edges", "of": {"face": "(1 0 1)", "terminations": ["HF, with H at 0.12 Å beneath it as cut", "F, with HO at 0.09 Å beneath it as cut"]}, "method": {"name": "r²SCAN+rVV10 on a slab, with HSE06 for the band edges that are marked so", "program": "dft", "known_error": "We haven't tested such a face's values against measurement."}, "notes": ["Layers, chains or molecules can stay where the learned potential left them, with forces under the limit, so the outer atoms' moves are unsure.", "The slab's two sides differ, so its energy and stress are their means, and any pair of numbers is in the order of the terminations.", "The slab is bare and stoichiometric. A learned potential (PET-OMat) chose its cut and starting positions, from which r²SCAN+rVV10 relaxed it, with its middle held. A reconstruction may have been missed.", "The remaining notes are on the crystal's structure and ground state.", "The gap in r²SCAN+rVV10 is typically 20 to 30% too narrow, by our tests."], "caution": "Some of these results are doubtful; see the notes after them.", "structure": {"cell": {"a": 7.798, "b": 3.635, "c": 13.51, "beta": 108.46}, "sites": [["Al", "2a", -0.0009, 0.017, 0.0008], ["O", "2a", 0.1544, 0.3878, 0.7855], ["O", "2a", 0.4704, 0.3087, 0.1751], ["O", "2a", 0.5001, 0.3542, 0.4966], ["O", "2a", 0.5375, 0.3173, 0.8339], ["O", "2a", 0.8506, 0.3864, 0.216], ["H", "2a", 0.1671, 0.2188, 0.7307], ["H", "2a", 0.1678, 0.2412, 0.8497], ["H", "2a", 0.3463, 0.2109, 0.1543], ["H", "2a", 0.3911, 0.2003, 0.4792], ["H", "2a", 0.4849, 0.4365, 0.1142], ["H", "2a", 0.5065, 0.4831, 0.7632], ["H", "2a", 0.5217, 0.4548, 0.8956], ["H", "2a", 0.606, 0.1915, 0.519], ["H", "2a", 0.6623, 0.2133, 0.8515], ["H", "2a", 0.8336, 0.2431, 0.1509], ["H", "2a", 0.8326, 0.2178, 0.2692], ["H", "2a", 1.003, 0.4964, 0.251], ["F", "2a", 0.1501, 0.0231, 0.1316], ["F", "2a", 0.1887, 0.0199, 0.952], ["F", "2a", 0.8067, 0.0243, 0.0477], ["F", "2a", 0.8437, 0.0244, 0.8693], ["F", "2a", 0.9975, 0.4809, 0.4997]], "relaxed_in": "r²SCAN+rVV10", "starting_structure": "a calculated one from the Materials Project", "slab": {"atoms": 138, "thickness_A": 17.0, "surface_cell": {"a": 3.64, "b": 17.61, "gamma": 90.0}}}, "values": {"mean_surface_energy_J_per_m2": 0.5, "ionisation_energy_eV": null, "electron_affinity_eV": null, "mean_tensile_surface_stress_averaged_over_directions_N_per_m": 0.3, "outer_atoms_move_out_from_slab_middle_A": [{"F": -0.13, "H": -0.36}, {"F": 0.0}]}, "ground_state": {"method": "r²SCAN+rVV10", "program": "dft", "energy_above_hull_meV_per_atom": 0, "magnetic_order": "none"}, "notes_on_the_results": {"notes": ["Once relaxed, the slab seems to have an electric field inside, which tilts its levels from one face to the other. So its levels are unreliable, and aren't given as values.", "Relaxing forms new O–H bonds of 0.96 Å in place of severed ones.", "It moves H atoms by up to 1.9 Å, so the values are of a face that has rearranged, and may no longer end as it was cut.", "The cut breaks 3.1 O–H (1.09 to 1.20 Å) and 1.6 Al–F (1.81 Å) bonds per nm², besides 3.1 H–F (1.57 to 1.61 Å) contacts and 3.1 H···F (1.68 to 1.70 Å) hydrogen bonds, for the two new faces together."]}, "run_times": {"this_property": ["The learned potential PET-OMat, first guess at the structure, which DFT may not use (46 atoms): 18 s on 4 vCPUs (AMD EPYC).", "The learned potential PET-OMat, screening and relaxations of candidate slabs, 7 runs: from 18 s (at most 128 atoms) to 25 min (at most 200 atoms, 8 faces) on 16 vCPUs, summing to 65 min.", "r²SCAN+rVV10 single point, 29 runs: from 10 s (46 atoms, 36 k-points) to 15 min (276 atoms, 28 k-points, cell with vacuum) on 16 vCPUs, summing to 68 min.", "r²SCAN+rVV10 relaxation in a fixed cell, 6 runs (cell with vacuum): from 75 s (92 atoms, 5 k-points, 21 steps) to 3.7 min (230 atoms, 6 k-points, 10 steps) on 16 vCPUs (Intel Xeon), summing to 13 min.", "r²SCAN+rVV10 single point with band energies, 4 runs: from 8 s (46 atoms, 18 k-points, bands at 1 k-point) to 5.3 min (230 atoms, 6 k-points, bands at 17 k-points, cell with vacuum) on 16 vCPUs (Intel Xeon), summing to 11 min.", "HSE06 single point with band energies (46 atoms, 18 k-points, bands at 1 k-point): 45 s on 16 vCPUs (Intel Xeon).", "HSE06 single point, 3 runs (cell with vacuum): from 74 s (138 atoms, 2 k-points) to 95 s (92 atoms, 4 k-points) on 16 vCPUs (Intel Xeon), summing to 4.3 min.", "Together these used 43 vCPU-hours.", "These runs were for 9 cuts of its faces together."]}}